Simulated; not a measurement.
{"formula": "Ta3VS6", "space_group": "P6_322", "property": "electric field gradients and quadrupole couplings", "method": {"name": "r²SCAN", "program": "dft", "known_error": "In our tests on 74 crystals, none a known magnet or with a U, 83 quadrupole couplings lay typically 10% from the measured ones, but small ones can be far off, and in four salts with nearly degenerate d orbitals Fe's Mössbauer splittings were mostly 1.6 to 3 times too large."}, "notes": ["The gradients are for atoms at rest. Vzz is the tensor's principal value of largest size. A coupling is the size of eQVzz/h, for the isotope's tabulated quadrupole moment Q (Stone, IAEA, INDC(NDS)-0833, 2021). A site's number counts its element's sites in the structure's order.", "Spin–orbit coupling is left out, which can move the gradients at and beside Ta. In our tests it moved some heavy elements' by next to nothing, and Bi's in Bi₂Se₃ by over half.", "The gradients are those of the magnetic state, whose order, uneven filling of the orbitals or slight distortion can give a site a gradient or an asymmetry that the structure's symmetry forbids. Where it makes a site's atoms differ, the largest is given. An NQR line leaves out the hyperfine field of that order, which would split it.", "The remaining notes are on the crystal's structure and ground state.", "r²SCAN can give a metal moments that are too large, or that the real one lacks, and can choose the wrong order."], "caution": "Some of these results are doubtful; see the notes after them.", "structure": {"cell": {"a": 5.766, "c": 12.261}, "sites": [["Ta", "2a", 0, 0, 0], ["Ta", "4f", "1/3", "2/3", 0.502], ["V", "2c", "1/3", "2/3", 0.25], ["S", "12i", 0.0019, 0.3335, 0.1275]], "relaxed_in": "r²SCAN", "starting_structure": "a calculated one from the Materials Project"}, "values": {"sites": {"Ta1": {"Vzz_1e21_V_per_m2": -7.96, "asymmetry": 0.02, "isotope": "181Ta", "quadrupole_coupling_size_MHz": 610, "highest_NQR_line_MHz": 131}, "Ta2": {"Vzz_1e21_V_per_m2": -8.48, "asymmetry": 0.02, "isotope": "181Ta", "quadrupole_coupling_size_MHz": 650, "highest_NQR_line_MHz": 139}, "V": {"Vzz_1e21_V_per_m2": 1.56, "asymmetry": 0.09, "Vzz_axis": "along c", "isotope": "51V", "quadrupole_coupling_size_MHz": 1.96, "highest_NQR_line_MHz": 0.42}, "S": {"Vzz_1e21_V_per_m2": 2.42, "asymmetry": 0.1, "isotope": "33S", "quadrupole_coupling_size_MHz": 4.07, "highest_NQR_line_MHz": 2.04}}}, "ground_state": {"method": "r²SCAN", "program": "dft", "energy_above_hull_meV_per_atom": 0, "magnetic_order": "antiferromagnetic"}, "notes_on_the_results": {"notes": ["Among the atoms of V, Vzz lies along 2 different directions.", "By Löwdin's projections, V's d orbitals hold 3.78 electrons, and dxy + dx²−y² − (dxz + dyz)/2 − dz² is +0.16, with z along the axis of Vzz. These counts move charge from anions to cations, so they compare only between sites with like neighbours, and to about 0.03 electron. A positive imbalance makes Vzz more positive, but uneven p orbitals, which aren't counted, often outweigh it.", "At Ta1, Ta2 and S, a coarser mesh of k-points may change the gradient by up to a quarter, or by 0.04 × 10²¹ V/m² where it is small.", "The remaining notes are on the crystal's structure and ground state.", "The ground state's bands, in r²SCAN, touch or overlap only slightly, and that functional can close a real gap.", "Spin–orbit coupling takes the ground state's density of states at the Fermi level from 0.06 to 0.10 per eV per atom."]}, "run_times": {"this_property": ["r²SCAN single point with electric field gradients, 2 runs (40 atoms, spin-polarised): 1.8 min (90 k-points) and 2.7 min (144 k-points) on 16 vCPUs (AMD EPYC).", "r²SCAN single point (40 atoms, 200 k-points, spin-polarised): 4.6 min on 16 vCPUs (AMD EPYC).", "Together these used 2.4 vCPU-hours."]}}